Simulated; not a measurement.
{"formula": "TiNi", "space_group": "Pm-3m", "property": "relaxed structure and ground state", "method": {"name": "PBE", "program": "dft", "in_general": "The crystal is relaxed with density functional theory in a plane-wave PAW code, using PBE, a GGA functional, with spin. DFT starts from a learned potential's guess (PET-MAD or PET-OMat) where that lies near the starting structure, and from the starting structure too where the guess goes far. A few collinear magnetic orders are tried wherever a moment survives, and the relaxation keeps the starting symmetry unless such an order lowers it. All this is at 0 K, for perfectly ordered crystals, without zero-point energy, spin–orbit coupling, a Hubbard U or long-range dispersion forces."}, "structure": {"cell": {"a": 3.011}, "sites": [["Ti", "1a", 0, 0, 0], ["Ni", "1b", 0.5, 0.5, 0.5]], "relaxed_in": "PBE", "starting_structure": "a calculated one from the Materials Project", "before_relaxation": {"space_group": "Pm-3m", "cell": {"a": 2.988}, "sites": [["Ti", "1a", 0, 0, 0], ["Ni", "1b", 0.5, 0.5, 0.5]]}}, "values": {"volume_Å3_per_atom": 13.65, "density_g_per_cm3": 6.48, "formation_energy_eV_per_atom": -0.359, "band_gap_eV": 0.0, "magnetic_order": "none"}, "notes_on_the_results": {"notes": ["Relaxed TiNi: space group Pm-3m, 2 atoms in the primitive cell, 13.65 Å³ per atom, 6.48 g/cm³", "Neighbours: Ti has 8 Ni at 2.61 Å and 6 Ti at 3.01 Å. Ni has 8 Ti at 2.61 Å and 6 Ni at 3.01 Å.", "Formation energy: −0.359 eV per atom, from hcp Ti (space group P6_3/mmc) and ferromagnetic fcc Ni (space group Fm-3m).", "Magnetism: no moments. No lower state came from starting with parallel or opposed spins.", "Band gap (PBE): none, so it is a metal. The density of states at the Fermi level, averaged over about 0.1 eV, is 1.39 per eV per atom."]}, "run_times": {"this_calculation": ["PBE single point, 12 runs: from 1 s (2 atoms, 2,048 k-points, light settings) to 19 s (4 atoms, 1,024 k-points, spin-polarised, light settings) on 4 vCPUs, summing to 69 s.", "PBE relaxation, 2 runs (2 atoms): 4 s (3,456 k-points, 4 steps) and 5 s (8,788 k-points, 3 steps) on 4 vCPUs (AMD EPYC).", "PBE single point with band energies (2 atoms, 1,458 k-points, bands at 288 k-points): 5 s on 4 vCPUs (Intel Xeon).", "Together these used 5.5 vCPU-minutes."]}}